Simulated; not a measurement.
{"material": "amorphous Hf₅₉Al₃₀Ti₁₁ oxide", "nominal_atomic_percent": {"Al": 10.53, "Hf": 20.7, "O": 64.91, "Ti": 3.86}, "how_its_cells_were_made": "The learned potential PET-MAD-S 1.6 cooled 6 melts of about 99 atoms (starting temperature 3900 to 4400 K) at 85 to 98 K/ps, with its pressure corrected to DFT's, to 45% of their starting temperature, and then to 300 K in a few ps. VASP, in r²SCAN+rVV10 without spin, then relaxed each glass's atoms and volume at 0 K. Springs kept the hot anions from pairing. So fast a quench leaves more disorder than a real glass has, and the composition may really crystallise or unmix.", "cell": "Number 6 of 6. One cell's values scatter about the glass's.", "atoms_in_the_cell": {"Al": 10, "Hf": 21, "O": 65, "Ti": 4}, "structure": {"method": "A learned potential's quench, last relaxed in r²SCAN+rVV10 by our DFT code.", "cubic_cell_side_angstrom": 10.704, "positions_angstrom": {"Al": [[9.88, 6.44, 9.64], [1.32, 3.72, 6.41], [8.77, 5.29, 1.38], [6.42, 9.39, 4.68], [1.48, 6.22, 4.99], [0.03, 4.15, 3.48], [5.52, 3.59, 4.86], [2.29, 1.97, 8.84], [8.55, 10.23, 10.7], [4.06, 10.53, 9.96]], "Hf": [[0.29, 1.08, 6.64], [7.6, 5.87, 4.46], [2.31, 9.81, 1.6], [3.8, 6.52, 0.35], [8.16, 2.64, 3.45], [9.67, 8.56, 5.88], [4.34, 1.23, 6.19], [2.23, 2.01, 3.51], [0.89, 9.53, 8.96], [6.52, 7.84, 1.93], [8.51, 3.22, 6.63], [4.37, 8.52, 7.2], [10.13, 10.65, 2.72], [2.07, 9.45, 4.89], [5.06, 0.56, 2.7], [5.31, 5.38, 7.35], [5.9, 3.5, 1.28], [0.95, 7.11, 1.89], [6.87, 8.31, 9.35], [7.58, 10.45, 7.18], [5.77, 2.47, 8.76]], "O": [[5.45, 0.29, 4.71], [3.19, 10.68, 3.35], [6.44, 7.57, 4.21], [3.31, 10.26, 6.52], [8.47, 8.68, 7.58], [5.86, 7.17, 7.99], [1.2, 3.47, 4.69], [7.46, 4.99, 7.1], [9.7, 1.56, 3.92], [2.14, 8.32, 3.15], [1.59, 0.84, 5.09], [4.97, 9.36, 9.04], [8.15, 9.74, 5.13], [7.5, 4.49, 0.42], [4.11, 2.5, 4.52], [1.35, 5.41, 6.62], [9.04, 4.19, 4.71], [2.42, 7.95, 0.62], [10.69, 9.56, 4.36], [5.82, 2.07, 10.66], [5.6, 5.39, 5.23], [2.11, 5.56, 1.21], [9.05, 6.83, 5.27], [1.15, 0.74, 2.18], [4.65, 6.99, 2.37], [3.93, 1.29, 8.9], [3.02, 5.74, 4.3], [10.07, 6.3, 0.71], [0.28, 9.79, 6.99], [5.66, 7.32, 0.1], [3.71, 6.56, 6.83], [6.27, 9.63, 2.83], [9.61, 4.75, 9.15], [7.68, 8.76, 0.55], [3.08, 5.89, 9.25], [7.07, 2.68, 5.23], [10.48, 3.1, 6.92], [6.0, 1.06, 7.3], [3.69, 2.36, 1.97], [5.73, 4.48, 9.11], [6.47, 4.22, 3.25], [4.97, 3.35, 6.8], [2.35, 2.49, 7.11], [7.75, 2.88, 8.53], [4.34, 10.33, 1.01], [4.34, 4.6, 0.84], [7.93, 6.41, 2.47], [0.44, 5.91, 3.55], [7.46, 10.39, 9.26], [6.56, 1.88, 2.46], [9.36, 3.92, 2.3], [2.3, 10.34, 10.26], [0.25, 9.04, 1.65], [8.12, 6.67, 9.47], [8.77, 0.49, 1.41], [6.06, 9.29, 6.45], [0.93, 0.91, 8.54], [8.95, 1.15, 6.72], [2.14, 3.1, 10.14], [1.19, 7.77, 5.74], [1.25, 3.37, 2.3], [9.99, 9.67, 9.93], [2.56, 8.41, 8.22], [3.97, 8.37, 5.02], [0.43, 7.29, 8.81]], "Ti": [[2.09, 6.65, 7.98], [4.42, 6.8, 4.21], [2.58, 3.72, 1.03], [7.83, 4.78, 9.13]]}}, "density": {"method": "The volume that VASP's r²SCAN+rVV10 gave after the learned potential's quench.", "known_error": "It was 4% from the measured density (root mean square) in 45 oxide glasses and dense films.", "g_per_cm3": 7.11}, "thermal_conductivity": {"method": "Calculated by the harmonic theory of Allen and Feldman, in r²SCAN+rVV10 without spin, by our plane-wave PAW DFT code. That relaxed the cell's atoms again at its volume, to 0.003 eV/Å, and found its force constants by perturbation theory, at 500 eV and Γ. They were interpolated to 4×4×4 wavevectors, with the long-ranged forces of the Born charges. A mode's diffusivity sums its couplings to the others by the heat flux, and we gave that sum's delta function a Gaussian's standard deviation of 1.2 meV, which is four spacings of the lower half of the modes. The modes have Bose–Einstein statistics, and the structure is frozen at every temperature. Anharmonicity, the long free paths of sound waves, any electrons' heat and a film's interfaces are left out.", "known_error": "It usually reads low, and it failed its check on films. For about 55 bulk oxide glasses at room temperature, it gave a median 0.8 of the measured value, and 0.65 to 1.1 for eight in ten. About a quarter of those were measured as diffusivities, which we multiplied by our own heat capacities. For 19 oxide and nitride films the median was 0.8 too, but that range was 0.5 to 1.6, and it predicted the changes between one laboratory's films no better than assuming none. In–Zn and In–Ga–Zn oxides read 0.45 to 0.75, and no oxide of Hf or Zr could be checked. Other temperatures are nearly unchecked, and the cold values can be much lower still, as Si₃N₄'s was at 100 K.", "at_300_k_w_per_m_k": 0.832, "along_x_y_and_z_at_300_k_w_per_m_k": [0.82, 0.836, 0.84], "by_temperature_w_per_m_k": {"100 K": 0.371, "150 K": 0.536, "200 K": 0.665, "250 K": 0.761, "300 K": 0.832, "400 K": 0.922, "500 K": 0.974, "600 K": 1.01}}, "dielectric_response": {"method": "Perturbation theory in r²SCAN+rVV10 by our DFT code, on a shifted 2×2×2 mesh, with the ions' part from the harmonic modes at Γ. One soft mode can dominate that part in a cell.", "known_error": "These weren't themselves checked against measurements. In 356 oxide cells both constants were a median 2% above those of a method in VASP, whose static constant erred by about 25% against measured oxides. That one was 1.6 to 1.8 times too high for five of nine films with much La or Zr, and only 0.4 to 0.6 of the four highest measured constants, those of Nb₂O₅, SrTa₂O₆, LaLuO₃ and a bismuth borate.", "electronic_dielectric_constant": 3.92, "static_dielectric_constant": 16.6, "mean_born_charges_e": {"Al": 3.03, "Hf": 4.85, "O": -2.3, "Ti": 4.41}}, "run_times": ["r²SCAN+rVV10 relaxation, perturbation theory with a field and Allen–Feldman sums in our DFT code (100 atoms): 755 s on 16 vCPUs (AMD EPYC)."]}